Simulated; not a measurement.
{"step": "CH2NH2* → CH2NH* + H*", "face": "tetragonal MoSi₂(110)", "about": "Part of a network of reactions for the thermal atomic layer deposition of MoSi2 on itself. The slab was cut from the crystal at rev-vdW-DF2's lattice (a = 3.215, c = 7.867 Å), and is 6.8 Å thick, with its lowest 50% of atoms held and Mo and Si outermost. In rev-vdW-DF2 its surface energy is 8% above that of the lowest face that was tried, (112), at chemical potentials midway between those of the film's equilibria with its two neighbouring solids. In rev-vdW-DF2's tests of this slab with Cl, CO and an adatom, a finer k-mesh than the energies' moved an energy of adsorption by up to 0.005 eV (0.2%), a wider cell (where the site was the same) by 0.007 eV (0.3%), and more held layers by 0.04 eV (2.1%), where the percentages are of those energies' mean size. The film is taken to be this form of the crystal, though it may grow in another, or be amorphous.", "method": "Plane-wave PAW DFT in our DFT code. rev-vdW-DF2 made the structures and vibrations, from starts that learned potentials proposed, and r²SCAN+rVV10, optB88-vdW and RPBE are single points on those structures. optB88-vdW is close kin to rev-vdW-DF2, so their agreement shows little, and RPBE has no dispersion, so it binds large fragments too weakly. A star marks what is adsorbed. Each fragment is alone in its cell on a clean face, where a film that grows is crowded and rough. Energies are electronic, with no zero-point energy unless they say so. The slab is Mo28Si56, with its lowest 42 atoms held, in a cell of 1.25 nm² by 22.5 Å, with a dipole correction. Its k-mesh is 2×2 shifted for structures and 3×3 for energies, which are extrapolated from a Gaussian smearing of 0.2 eV. Each energy had a search for lower electronic states. rev-vdW-DF2's also tested for a magnet, and the other methods have spin only where it found one. Wavenumbers are with the slab held still, so by the reduced mass the stretch of a bond to one of its atoms is too low, by up to about half where that atom is much the lighter. Reactants and products are each at their lowest found, and apart, from runs that aren't among those timed here. Atoms count as bonded within 1.22 times the sum of their covalent radii plus 0.1 Å, and hollows of different stacking aren't told apart.", "search": "The learned potential PET-MAD began 18 scans and 40 guesses with the bonds half made, and refined the lowest, which it also tried at 24 other places. Another learned potential climbed from 32 copies of the lowest tops. DFT tried 3 of the lowest paths, and a lower one may exist. Moves between sites and conformers are taken to be faster than the step. One calculator jumped between all these structures, which is the likely cause of any warning on its trajectory's energy.", "known_errors": ["Against 15 barriers of small molecules on Ru, Rh, Ir and NiAl, derived from measurements (three are those of functionals that match molecular beams, one of them RPBE), the mean absolute error was 0.41 eV (46% of the mean size) in rev-vdW-DF2, 0.50 (55%) in r²SCAN+rVV10, 0.35 (39%) in optB88-vdW and 0.16 (18%) in RPBE. On average rev-vdW-DF2 put the 7 from the gas 0.56 eV (77%) too low, the 5 splittings on the surface 0.29 eV (31%) too low and the 3 recombinations 0.28 eV (22%) too high. In rev-vdW-DF2, 29 differences between them of over 0.2 eV (0.87 on average) were 58% off, and 86% had the right sign. So rev-vdW-DF2 missed our pass mark (0.2 eV and 25%, with differences under 50% off and 85% right in sign). RPBE met it. Trends between faces are barely tested. No measured case had a halogen, a precursor or a large ligand, or was on Mo or a silicide.", "A random 162 steps were searched again on PET-MAD alone, about three times as hard and from another seed. In rev-vdW-DF2 its top was over 0.1 eV lower (about 14% of a typical barrier) in 24, and that much higher in 11. Only 10 of the lower ones were converged saddles that lead to the products, and those were at most 0.5 eV lower.", "As a test of the program alone, VASP made r²SCAN+rVV10 single points on the same structures for 1099 steps of smaller fragments without spin. Its barriers differed from our DFT code's by a mean 0.004 eV (0.6% of their mean size), and by at most 0.03."], "outcome": "The top is a saddle that was converged on DFT's forces, with a negative curvature along its mode. DFT relaxations from its two sides gave the structures before and after it. Those could stop at 0.05 eV/Å, so either may be a shelf and no true minimum.", "top_above_the_reactants_eV": {"rev-vdW-DF2": 1.06, "r²SCAN+rVV10": 1.01, "optB88-vdW": 1.2, "RPBE": 1.35, "range": "0.34 eV, 29% of their mean size (0.19 eV without RPBE)"}, "reaction_energy_eV": {"rev-vdW-DF2": -0.4, "r²SCAN+rVV10": -0.51, "optB88-vdW": -0.32, "RPBE": -0.1, "range": "0.41 eV, 123% of their mean size (0.19 eV without RPBE)", "signs": "agree"}, "rates": {"about": "By transition-state theory, at kT/h over the highest in free energy of the top and the two sides, with no tunnelling, diffusion or count of equivalent paths. Where two fragments meet, a constant is per site, and is to be multiplied by both coverages. The adsorbate's atoms vibrate harmonically on a rigid slab, with imaginary modes and those under 50 cm⁻¹ raised to that, which understates the entropy of what is loosely bound.", "°C": [200, 300, 400], "forward": {"rev-vdW-DF2_zero_point_change_to_the_top_eV": -0.21, "rev-vdW-DF2_prefactor_over_the_top_at_300_°C_per_s": "1.6e+12", "log10_rate_constant_per_s": {"rev-vdW-DF2": [3.1, 4.7, 5.9], "r²SCAN+rVV10": [3.6, 5.1, 6.2], "optB88-vdW": [1.6, 3.5, 4.8], "RPBE": [0.0, 2.1, 3.7], "range": [3.6, 3.0, 2.5], "range_without_RPBE": [2.0, 1.6, 1.4]}}, "backward": {"rev-vdW-DF2_zero_point_change_to_the_top_eV": 0.0, "rev-vdW-DF2_prefactor_over_the_top_at_300_°C_per_s": "4.4e+12", "log10_rate_constant_per_s": {"rev-vdW-DF2": [-2.9, -0.2, 1.7], "r²SCAN+rVV10": [-3.6, -0.8, 1.2], "optB88-vdW": [-3.6, -0.8, 1.2], "RPBE": [-2.9, -0.2, 1.7], "range": [0.7, 0.6, 0.5], "range_without_RPBE": [0.7, 0.6, 0.5]}}}, "in_rev-vdW-DF2": {"apart": {"CH2NH2*": "C to 1 Si; N to 1 Mo", "CH2NH*": "C to 1 Mo and 1 Si; N to 1 Mo and 1 Si", "H*": "H to 1 Mo"}, "along_the_path": {"before": {"eV_against_the_top_on_the_structures_mesh": -0.62, "parting_N4–H6_Å": 1.03, "bonded": "C to 1 Mo and 1 Si; H to 1 Mo; N to 1 Si"}, "top": {"eV_against_the_top_on_the_structures_mesh": 0.0, "parting_N4–H6_Å": 1.32, "bonded": "C to 1 Mo and 1 Si; N to 1 Mo and 1 Si; H to 1 Mo"}, "after": {"eV_against_the_top_on_the_structures_mesh": -1.42, "parting_N4–H6_Å": 2.73, "bonded": "C to 1 Mo and 1 Si; N to 1 Mo and 1 Si; H to 1 Mo"}}, "at_the_top": {"bonds_to_the_slab_Å": {"C1–Si(s)": [1.96], "C1–Mo(s)": [2.63], "N4–Si(s)": [1.93], "N4–Mo(s)": [2.44], "H6–Mo(s)": [1.88]}, "own_bonds_Å": {"C1–H2": 1.1, "C1–H3": 1.14, "C1–N4": 1.48, "N4–H5": 1.03, "N4–H6": 1.32}, "bader_charge_e": -1.06, "bader_charges_e": {"C1": -0.33, "H2": 0.05, "H3": -0.03, "N4": -1.22, "H5": 0.38, "H6": 0.08}, "work_function_eV": {"clean": 4.45, "with_it": 3.97}, "d_band_centre_of_the_bonded_atoms_when_clean_eV": -0.11, "largest_move_of_a_slab_atom_Å": 0.2, "wavenumbers_cm-1": "1200i 205 293 312 451 540 642 702 963 972 1070 1112 1237 1393 1535 2502 2941 3280", "structure_Å": "C1 0.00 0.00 1.67; H2 0.72 0.08 2.50; H3 -0.61 -0.93 1.92; N4 -0.90 1.17 1.55; H5 -1.53 1.36 2.34; H6 -0.09 2.20 1.71; Si(s) 0.97 0.18 -0.02; Mo(s) -0.87 -1.77 -0.08; Si(s) -1.87 0.78 -0.07; Mo(s) -0.04 2.77 -0.08"}}, "run_times": ["a search for a fragment's poses with the learned potential PET-MAD (90 atoms): 247 s on 16 vCPUs (Intel Xeon).", "a search for a step's saddles with the learned potential PET-MAD (90 atoms): 1,003 s on 16 vCPUs (AMD EPYC).", "rev-vdW-DF2 search for a saddle and its ends in our DFT code, with the learned potential PET-MAD choosing the steps (90 atoms): 1,724 s on 16 vCPUs (Intel Xeon).", "rev-vdW-DF2 relaxation of a slab in our DFT code (84 atoms): 23 s on 16 vCPUs (AMD EPYC).", "rev-vdW-DF2 single point on a slab in our DFT code, with a search for lower electronic states, 3 runs (84 to 90 atoms): 35 to 324 s each on 16 vCPUs (AMD EPYC, Intel Xeon).", "r²SCAN+rVV10 single point on a slab in our DFT code, with a search for lower electronic states, 2 runs (84 to 90 atoms): 116 to 251 s each on 16 vCPUs (AMD EPYC, Intel Xeon).", "optB88-vdW single point on a slab in our DFT code, with a search for lower electronic states, 2 runs (84 to 90 atoms): 36 to 63 s each on 16 vCPUs (AMD EPYC, Intel Xeon).", "RPBE single point on a slab in our DFT code, with a search for lower electronic states, 2 runs (84 to 90 atoms): 40 to 101 s each on 16 vCPUs (AMD EPYC, Intel Xeon).", "searches for saddles and their ends with a learned potential, and not DFT (90 atoms): 18 s on one shared H100.", "rev-vdW-DF2 force constants of an adsorbate by finite differences in our DFT code (90 atoms): 402 s on 16 vCPUs (AMD EPYC)."]}